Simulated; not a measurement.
{"formula": "KSrBiCl6", "space_group": "P-31c", "property": "electric field gradients and quadrupole couplings", "method": {"name": "r²SCAN+rVV10", "program": "dft", "known_error": "In our tests on 74 crystals, 83 quadrupole couplings of various elements lay typically 10% from the measured ones, and within 25% four times in five, though small ones can be far off."}, "notes": ["The gradients are for atoms at rest. Vzz is the tensor's principal value of largest size. A coupling is the size of eQVzz/h, for the isotope's tabulated quadrupole moment Q (Stone, IAEA, INDC(NDS)-0833, 2021, and for Bi arXiv:2503.19488). The gradients are calculated with harder PAW data than usual, which can change the gradients at elements other than Bi by about a tenth.", "Spin–orbit coupling is left out, which can move the gradients at and beside Bi. In our tests it moved some heavy elements' by next to nothing, and Bi's in Bi₂Se₃ by over half.", "The remaining notes are on the crystal's structure and ground state.", "Without spin–orbit coupling, the gap in r²SCAN+rVV10 of a compound of Pb, Bi or Po can be far wider than the real one, as it is in PbTe and Bi₂Te₃.", "With spin–orbit coupling a gap in r²SCAN+rVV10 is usually too narrow, so it needn't be nearer the real one than the gap without."], "structure": {"cell": {"a": 7.329, "c": 12.602}, "sites": [["K", "2b", 0, 0, 0], ["Sr", "2c", "1/3", "2/3", 0.25], ["Bi", "2d", "2/3", "1/3", 0.25], ["Cl", "12i", 0.0174, 0.37, 0.6284]], "relaxed_in": "r²SCAN+rVV10", "starting_structure": "a calculated one from the Alexandria database"}, "values": {"sites": {"K": {"Vzz_1e21_V_per_m2": 0.46, "asymmetry": 0.0, "isotope": "39K", "quadrupole_coupling_size_MHz": 0.665, "highest_NQR_line_MHz": 0.332}, "Sr": {"Vzz_1e21_V_per_m2": 2.44, "asymmetry": 0.0, "isotope": "87Sr", "quadrupole_coupling_size_MHz": 18.0, "highest_NQR_line_MHz": 3.0}, "Bi": {"Vzz_1e21_V_per_m2": 2.5, "asymmetry": 0.0, "Vzz_axis": "along c", "isotope": "209Bi", "quadrupole_coupling_size_MHz": 25.6, "highest_NQR_line_MHz": 4.26}, "Cl": {"Vzz_1e21_V_per_m2": 8.62, "asymmetry": 0.42, "isotope": "35Cl", "quadrupole_coupling_size_MHz": 17.0, "highest_NQR_line_MHz": 8.76}}}, "ground_state": {"method": "r²SCAN+rVV10", "program": "dft", "energy_above_hull_meV_per_atom": 49, "magnetic_order": "none"}, "notes_on_the_results": {"notes": ["By Löwdin's projections, Bi's p orbital along the axis of Vzz holds 0.59 electrons, and the two across it 0.60 each on average. These counts move charge from anions to cations, so they compare only between sites with like neighbours, and to about 0.03 electron. In our tests an imbalance of under 0.2 electron followed the gradient poorly."]}, "run_times": {"this_property": ["r²SCAN+rVV10 single point with electric field gradients (18 atoms, 75 k-points, 800 eV cutoff): 23 s on 16 vCPUs (Intel Xeon).", "r²SCAN+rVV10 single point (18 atoms, 75 k-points): 17 s on 16 vCPUs (Intel Xeon).", "Together these used 11 vCPU-minutes."]}}